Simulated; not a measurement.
{"formula": "RuSbTe", "space_group": "P2_1", "property": "surface energy and band edges", "of": {"face": "(0 1 0)", "terminations": ["Te, with Ru at 0.86 Å beneath it as cut", "Sb, with Ru at 0.94 Å beneath it as cut"]}, "method": {"name": "r²SCAN on a slab, with HSE06 for the band edges that are marked so", "program": "dft", "known_error": "In our tests on ten faces, ionisation energies were on average 0.4 eV off in HSE06 and 0.8 in r²SCAN, and up to 1.1 and 1.7 too low (MgO), and seven faces' affinities 0.3 and 0.4 eV off on average, and up to 0.9 and 1.2; the surface energy is untested."}, "notes": ["The band edges given are the crystal's own.", "The surface stress is rough: in our test on one face of a metal, it went from 0.8 to 1.9 N/m with the mesh and the thickness.", "The slab's two sides differ, so its energy and stress are their means, and any pair of numbers is in the order of the terminations.", "The slab is bare and stoichiometric. A learned potential (PET-OMat) chose its cut and starting positions, from which r²SCAN relaxed it, with its middle held. A reconstruction may have been missed.", "The values leave out spin–orbit coupling."], "caution": "Some of these results are doubtful; see the notes after them.", "structure": {"cell": {"a": 6.656, "b": 6.569, "c": 6.74, "beta": 114.35}, "sites": [["Ru", "2a", 0.223, 0, 0.4596], ["Ru", "2a", 0.2279, 0.5, 0.9573], ["Sb", "2a", 0.1496, 0.8532, 0.0784], ["Sb", "2a", 0.3554, 0.3592, 0.3706], ["Te", "2a", 0.1552, 0.6339, 0.5729], ["Te", "2a", 0.352, 0.1285, 0.8739]], "relaxed_in": "r²SCAN", "starting_structure": "a calculated one from the Alexandria database", "slab": {"atoms": 36, "thickness_A": 19.7, "surface_cell": {"a": 6.66, "b": 6.74, "gamma": 114.4}}}, "values": {"mean_surface_energy_J_per_m2": 1.06, "ionisation_energy_eV": [5.0, 5.06], "electron_affinity_eV": [4.06, 4.12], "ionisation_energy_hse06_eV": [5.21, 5.44], "electron_affinity_hse06_eV": [3.79, 4.02], "work_function_eV": [4.65, 4.71], "mean_tensile_surface_stress_averaged_over_directions_N_per_m": 0.4, "outer_atoms_move_out_from_slab_middle_A": [{"Te": 0.06}, {"Sb": {"least": -0.06, "greatest": 0.05}}]}, "ground_state": {"method": "r²SCAN", "program": "dft", "energy_above_hull_meV_per_atom": 11, "magnetic_order": "none"}, "notes_on_the_results": {"notes": ["The slab has no gap, because its faces have states of their own or charge passes between them. Moments or a larger reconstruction could open a gap and lower the energy.", "The band edges in HSE06 rest on its gap for the crystal, of 1.42 eV. In our tests on eight semiconductors of Ru or Ir, HSE06's gaps were 0.3 eV wider than measured on average, and r²SCAN's were the nearer in six.", "HSE06 was run on a mesh that is coarse for a slab with no gap, so its band edges are less sure.", "The cut breaks 4.9 Ru–Sb (2.58 to 2.67 Å) and 4.9 Ru–Te (2.62 to 2.71 Å) bonds per nm², besides 9.8 Sb–Te (3.45 to 3.71 Å) contacts, for the two new faces together.", "The remaining notes are on the crystal's structure and ground state.", "The crystal lies 11 meV per atom above another structure of this formula, one from our own calculations in space group P2_1/c.", "Without spin–orbit coupling, a narrow gap in r²SCAN of a compound of Sb, Te, Hg or Tl can be too wide as well as too narrow."]}, "run_times": {"this_property": ["The learned potential PET-OMat, first guess at the structure, which DFT may not use (12 atoms): 8 s on 4 vCPUs (AMD EPYC).", "The learned potential PET-OMat, screening and relaxations of candidate slabs, 3 runs (at most 128 atoms): from 61 s (1 face) to 4.7 min (14 faces) on 16 vCPUs (AMD EPYC), summing to 6.8 min.", "r²SCAN relaxation in a fixed cell, 9 runs (cell with vacuum): from 37 s (24 atoms, 36 k-points, 4 steps) to 3.7 min (36 atoms, 36 k-points, 7 steps) on 16 vCPUs, summing to 13 min.", "r²SCAN single point, 15 runs: from 25 s (24 atoms, 12 k-points, cell with vacuum) to 3.0 min (36 atoms, 81 k-points, cell with vacuum) on 16 vCPUs, summing to 21 min.", "r²SCAN single point, 3 runs: from 56 s (12 atoms, 150 k-points) to 62 s (24 atoms, 12 k-points, cell with vacuum) on 4 vCPUs (Intel Xeon), summing to 3.0 min.", "r²SCAN single point with band energies (36 atoms, 81 k-points, bands at 16 k-points, cell with vacuum): 2.6 min on 16 vCPUs (Intel Xeon).", "r²SCAN single point with band energies, 2 runs (12 atoms, bands at 1 k-point): 21 s (56 k-points) and 24 s (72 k-points) on 4 vCPUs (Intel Xeon).", "HSE06 single point with band energies (12 atoms, 56 k-points, bands at 9 k-points): 2.1 min on 16 vCPUs (Intel Xeon).", "HSE06 single point, 4 runs: from 33 s (12 atoms, 56 k-points) to 4.1 min (24 atoms, 16 k-points, cell with vacuum) on 16 vCPUs, summing to 8.9 min.", "Together these used 15 vCPU-hours.", "These runs were for 3 cuts of its faces together."]}}